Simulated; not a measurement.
{"formula": "GeTe", "space_group": "R3m", "property": "the bulk modulus, at the volume where the RPA's energy is least", "method": {"name": "the RPA on the bulk modulus, starting from the crystal as relaxed in r²SCAN+rVV10", "program": "VASP 6.6.1; our DFT code", "by_quantity": ["bulk modulus: RPA; Reuss's bound; only a stand-in for this quantity"], "in_general": "Exact exchange plus correlation in the random-phase approximation (RPA), on r²SCAN's orbitals (usually PBEsol's with Na), at five volumes, without vibrations. The ground state's method gives the curve's shape. Against measurements listed by Goldzak et al. (2022) and Levämäki et al. (2014), it missed on average by 2% for seven simple insulators, 4% for ten nonmagnetic transition metals and 7% for five soft metals. r²SCAN missed by 3, 8 and 6%. VASP gives the exchange and correlation energies, or our DFT code for a soft metal, and the other repeats them only in a separate check. Our own scripts choose the cells, combine and extrapolate the runs, and fit the curve.", "caveats": ["The error is judged from the energies' scatter and their changes with the settings, and from the error of the volume, on which a modulus depends steeply. It leaves out the RPA's own error."]}, "notes": ["The error is judged from the energies' scatter and their changes with the settings, and from the error of the volume, on which a modulus depends steeply. It leaves out the RPA's own error. The calculations went as far as 125 k-points, with reduced cutoffs on the finest mesh."], "values": {"bulk_modulus_by_the_RPA_in_GPa": "38 (Reuss's bound; only a stand-in for this quantity)"}, "structure": {"cell": {"a": 4.172, "c": 10.81}, "sites": [["Ge", "3a", 0, 0, 0], ["Te", "3a", 0, 0, 0.4677]], "relaxed_in": "r²SCAN+rVV10", "starting_structure": "a calculated one from the Materials Project"}, "notes_on_the_results": {"notes": ["VASP calculated the energy by the RPA, with exact exchange, on r²SCAN's orbitals, at 25.83, 27.50, 29.27, 31.16 and 33.17 Å³ per atom. The cell's shape changes as it does under a slight pressure in r²SCAN+rVV10. At each volume, r²SCAN+rVV10 relaxed the atoms.", "Bulk modulus by the RPA: 38 ± 4 GPa, at zero pressure and without vibrations. That is at 27.25 Å³ per atom, where its energy is least.", "From the same cells r²SCAN+rVV10 gives 35 GPa, at its own 27.16 Å³ per atom. The two methods' own moduli differ by no more than the error, so this doesn't settle which is the larger.", "Both methods' values here are for a cell whose shape is free, which is Reuss's bound. This crystal yields unevenly, so in r²SCAN+rVV10 Hill's mean, which a ground state's stiffness gives, is about 9% higher. That difference comes from the definition, and not from the method.", "At those volumes the RPA's energy lies 10, 0, 14, 46 and 89 meV per atom above the lowest of them, and r²SCAN+rVV10's figures are 8, 0, 14, 44 and 85.", "r²SCAN+rVV10's curve is scaled and tilted to fit the RPA's energies, which scatter about it by 0.2 meV per atom. The symmetry is kept, so nothing here tests whether the crystal is stable.", "The exact exchange has a correction for the frozen outer core of Ge and Te, from separate runs with and without those shells in the valence."], "on_the_method": {"uncertainty_of_the_calculation": {"bulk modulus": "3.8 GPa"}}}, "run_times": {"this_calculation": ["Our DFT code, r²SCAN+rVV10 relaxation in a fixed cell, 10 runs (2 atoms, 9×9×9 k-mesh): from 6 s (1 step) to 32 s (3 steps) on 4 vCPUs, summing to 2.4 min."]}}